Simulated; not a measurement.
{"film": "amorphous In–Ga–Zn oxide (In:Ga:Zn = 2:1:2)", "defect": "one added Cl", "series": "Added Cl atoms in amorphous In–Ga–Zn oxide (In:Ga:Zn = 2:1:2), from site to site", "method": "Plane-wave PAW DFT in our DFT code, at the one k-point (¼, ¼, ¼) and at the film's own fixed lattice. r²SCAN found the structures, with the middle of a smooth cutoff at 330 eV in the searches and then at 540 eV. HSE06, DD-PBE0 and HISS are single points at those structures, at 510 eV. DD-PBE0 has 1/ε∞ = 0.265 of exact exchange, by the film's calculated ε∞, and HISS is a double range-separated hybrid. An even number of electrons was relaxed without spin, and then tested for a lower magnetic state in r²SCAN, but not in the hybrids. \"HSE06, relaxed\" is no single point, but has each structure converged again in HSE06. At each charge DFT relaxed starting structures about the site. Where a first round of those gave a form of the wanted sort, with an even number of electrons, a learned potential proposed more. The lowest form of that sort was taken, which needn't be the lowest in the cell. Where hops were searched, it then settled, step by step, into any lower minimum that it reaches with its charge kept, either over less than 0.2 eV or, if that minimum is no hop away, by a way no higher than its lowest hop. The film wasn't annealed about it. Only the ion Cl⁻ was searched, between the film's atoms or in the place of an O that it pushes out. The first starts lay within about 3.5 Å of the chosen O, and were followed wherever they relaxed to. A formation energy has the Fermi level at the same method's conduction edge, counts Cl from ½Cl₂ at rest, and has Kumagai and Oba's correction for a charge's images. The edges are from a 2×2×2 mesh through Γ. Electrons that spread over more than a quarter of the atoms are the band's, and give no value. Atoms' charges and spins, lengths and harmonic wavenumbers are r²SCAN's, the last with all but the defect's own atoms held. A free energy adds the ideal gases, those atoms' modes and an O₂'s spin states, less the chosen O's three modes for each O of the film that those atoms include or replace, and no other change in the film's vibrations or edges. To see whether the glass itself had relaxed, each of r²SCAN's forms was undone and relaxed, which can miss a gain. A form one hop away wasn't, and may include one. It's the end of a hop that was recorded, and others may end lower. In, Ga and Zn count as bonded to O, F or N within 2.65, 2.35 and 2.5 Å, and to Cl within 0.35 more. Two anions are bonded within 2.1 Å, or 2.3 with Cl. A metal's count of O leaves out an added O₂. Its bond to O is broken or made if it passes that length by 0.15 Å on both sides. Coordinates are in Å from the middle of the defect's anions, or from the O that has most of a lone hole, as are a form's distances to the chosen site and to other forms. The film's change leaves out any atom that is added or taken out, with its bonds.", "film's_making": "The film is modelled by 7 cubic, periodic and stoichiometric cells of 161 atoms, with no surface and no hydrogen of their own. A learned potential cooled each from a melt, at 10 K/ps from 1,900 to 700 K, at no pressure. 1 more of this film's cells was dropped for beginning to crystallise. r²SCAN relaxed the cells to zero pressure, though a cube keeps a shear stress of about 1 GPa, and aged them: it put a vacancy (neutral, and +2) or a proton at each O, or a hydride beside each metal atom, relaxed, undid that and relaxed again, and kept any form that was over 0.04 eV lower with no O–O or metal–metal bond. A wider search can still find lower ones. A sputtered or ALD film isn't made so, and its structure may differ.", "known_errors": "At 30 sites of ten such defects in three compositions, r²SCAN's search was repeated with up to twice the starts and other random shakes. Of their 55 forms, 51 kept their energy within 0.05 eV. The other four differed by 0.3 to 0.5 eV (20 to 35% of r²SCAN's mean gap), two each way, so a search can miss a lower form. In cells four times as large, relaxed again in r²SCAN at the lower cutoff and with no new search, 55 formation energies moved by 0.13 eV, and 39 levels by 0.12 (root mean squares; both about 9% of that gap). Those of charged added O, of two holes and of two trapped electrons moved by up to 0.5. At the same structures, 16 r²SCAN levels differed in VASP by 0.04 eV, and 47 formation energies by 0.08 (root mean squares; 3 and 6% of that gap).", "lab_check": "No energy or level of this defect in an amorphous film was compared with a measurement, so those and their trends with composition are unchecked. In crystals, the enthalpies of making ZnCl₂, GaCl₃ and InCl₃ from their metals' oxides and Cl₂, with O₂ given off, were compared with measured ones, at 298 K and with r²SCAN's harmonic modes. HSE06's were 0.06 eV off for each Cl (a root mean square; 25% of these small enthalpies), within our bar of 0.2 eV, r²SCAN's 28%, DD-PBE0's 24% and HISS's 9%. HSE06's changes between metals were off by 12% of the measured changes, within our bar of 50%. None has dispersion, which would lower these open crystals, so errors may cancel there. HSE06's gap of amorphous InGaZnO₄ is 21% under measured ones, and DD-PBE0's and HISS's are 8 to 9% over.", "cell": {"atoms": "In28 Ga14 Zn28 O91", "side_Å": 12.62, "film's_density_g/cm³": 6.03}, "site": "cell 3, site 116, an O that was chosen at random, apart from its cell's others", "cell's_gap_eV": {"r²SCAN": 1.2, "HSE06": 2.32, "DD-PBE0": 3.15, "HISS": 3.23, "HSE06, relaxed": 2.36}, "calculated_static_permittivity_in_the_correction": 13.2, "charges": [{"charge": "−1", "starting_structures": "54", "it_is": "a chloride ion", "its_anions": [{"atom": "Cl", "its_metals_(and_how_many_O_each_has)": "Zn at 2.36 Å (4 O), Zn at 2.46 Å (3 O), In at 2.64 Å (5 O)", "Bader_charge_e": -0.66}], "from_the_chosen_site_Å": 5.92, "film's_change": {"furthest_move": "O by 1.22 Å", "move_over_0.5_Å": "4 O, 1 Zn and 1 In", "bonds_broken": "1 In–O and 1 Zn–O", "bonds_made": "3 In–O and 1 Zn–O"}, "atoms_within_3.5_Å_xyz": "Cl 0.00 0.00 0.00; Zn -1.92 1.38 0.06; Zn -0.22 0.01 -2.45; In -0.38 -2.39 1.05; O 0.64 -0.91 2.65; O -1.40 1.48 -2.04; O 1.21 -2.64 -0.29; O 1.82 0.15 -2.36; O -1.65 1.35 2.11; In 0.37 1.40 2.70; O 1.35 2.54 1.29; O -2.23 -1.70 1.81; Zn 2.43 -1.13 2.02; O -0.12 -1.91 -2.92", "its_own_atoms'_wavenumbers_cm⁻¹": [266, 236, 138], "formation_energy_eV": {"r²SCAN": -0.39, "HSE06": -0.24, "DD-PBE0": -0.63, "HISS": -0.76, "HSE06, relaxed": -0.28}, "of_which_the_images'_correction_in_r²SCAN_eV": 0.09, "to_add_for_a_free_energy_eV": {"against": "1 bar of Cl₂"}}], "notes": ["At charge −1, this is the form into which it settled while its hops were searched, 0.20 eV under the first search's lowest in r²SCAN."], "note_on_the_runs": "A run of rough relaxations has up to four, with the time of all and the steps of the longest.", "run_times": ["rough r²SCAN relaxations of a search, in our DFT code, 18 runs (161 to 162 atoms): 60 to 1,262 s each on 4 vCPUs (AMD EPYC, Intel Xeon).", "relaxations with a learned potential, and not DFT (162 atoms): 8 s on one shared H100.", "r²SCAN relaxation and single point, in our DFT code, 5 runs (161 to 162 atoms): 152 to 413 s each on 8 vCPUs (AMD EPYC, Intel Xeon).", "single points in HSE06, DD-PBE0, HISS, with the search for lower states, in our DFT code, 2 runs (162 atoms): 37 to 46 s each on one H100.", "HSE06 relaxation and single point, in our DFT code, 2 runs (162 atoms): 22 to 27 s each on one H100.", "r²SCAN force constants by finite differences, in our DFT code, 3 runs (161 to 162 atoms): 166 to 559 s each on 8 vCPUs (AMD EPYC, Intel Xeon).", "the molecule Cl₂ in each method, with its modes, in our DFT code (2 atoms): 120 s on 8 vCPUs (AMD EPYC).", "rough r²SCAN relaxations of a search, in our DFT code (161 atoms): 42 s on 8 vCPUs (AMD EPYC).", "single points in HSE06, DD-PBE0, HISS, with the search for lower states, in our DFT code (161 atoms): 58 s on one H200.", "HSE06 relaxation and single point, in our DFT code (161 atoms): 19 s on one H200.", "single points in r²SCAN, HSE06, DD-PBE0, HISS, with the search for lower states, in our DFT code (161 atoms): 119 s on one H200.", "single points in HSE06, with the search for lower states, in our DFT code (161 atoms): 34 s on one H200."]}